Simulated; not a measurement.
{"formula": "MgZrCu2", "space_group": "Fm-3m", "property": "optical response and colour of a metal", "method": {"name": "r²SCAN", "program": "dft", "known_error": "In our tests on 21 metals, its reflectance near 633 nm missed the measured one by 4 percentage points in the median, but by 19 to 28 in copper, TiN and AuAl₂, and in an earlier test by 38 in VN."}, "notes": ["The spectrum is that of independent particles, without local fields or spin–orbit coupling. The free electrons' damping isn't calculated, but taken as 0.1 eV. The transitions between bands are smeared by 0.1 eV, and their lifetimes, which would smooth peaks and dips, are left out.", "A reflectance is a flat surface's at normal incidence, and the colour is that of its mirror reflection in daylight. They and ε are means over polarisations. The film is free-standing and has that mean ε, and the sunlight is AM1.5G. The sphere is far smaller than the wavelength, and a value for a range is a mean over photon energy. The dip is the lowest clear local minimum from 390 to 750 nm, and its place is only rough.", "r²SCAN puts the filled d bands of Cu too high, so any transitions from them begin too low, in a true metal by some tenths of an eV.", "The lowest plasmon is taken as the first energy at which ε₁ rises through zero with an ε₂ under 2, or under 5 if that zero is sharp. The strongest peak of energy loss can lie far higher. Over 8 eV ε₁ often grazes zero, so the plasmon can be many eV wide, and another zero could have counted. Its energy hasn't been tested against measurement."], "values": {"unscreened_plasma_energy_of_free_electrons_eV": 4.34, "lowest_plasmon_eV": 13.63, "interband_onset_eV": null, "reflectance_percent": {"450 nm": 46, "550 nm": 45, "633 nm": 46, "650 nm": 47}, "permittivity_at_633_nm": {"ε1": -0.59, "ε2": 12}, "dip_in_reflectance": {"wavelength_nm": 580, "reflectance_percent": 43}, "interband_ε2": {"0.5 eV": 50, "0.75 eV": 40, "1 eV": 31, "1.25 eV": 26, "1.5 eV": 18, "2 eV": 12, "3 eV": 8.9, "5 eV": 12}, "plasmonic_quality_−ε1/ε2_at_633_nm": 0.05, "colour_CIELAB": {"L*": 73, "a*": -1, "b*": 0, "C*": 1}, "sunlight_absorbed_by_an_opaque_piece_percent": 44, "daylight_through_a_10_nm_film_percent": 34, "absorption_of_a_small_sphere_in_water_um2_per_um3": {"400 to 700 nm": 21, "700 to 1350 nm": 7.1}, "mean_interband_ε2_from_800_to_2500_nm": 32}, "structure": {"cell": {"a": 6.347}, "sites": [["Mg", "4a", 0, 0, 0], ["Zr", "4b", 0.5, 0.5, 0.5], ["Cu", "8c", 0.25, 0.25, 0.25]], "relaxed_in": "r²SCAN", "starting_structure": "a calculated one from the Open Quantum Materials Database"}, "ground_state": {"method": "r²SCAN", "program": "dft", "energy_above_hull_meV_per_atom": 0, "magnetic_order": "none"}, "notes_on_the_results": {"notes": ["The mean ε₁ first rises through zero at 2.02 eV, but with an ε₂ of 12 that is too damped to count as a plasmon. The lowest zero that is sharp, or has little loss, is the plasmon at 13.63 eV.", "Up to 8 eV, the mean ε₂ of the transitions between bands has a local peak of 14 at 4.8 eV. It is already over 1 at 0.3 eV, the lowest energy that is looked at, so no onset is given. A clear window, in which it stays under 1 just above the plasmon, is looked for only where the plasmon lies under 5 eV.", "Between 0.5 and 5 eV, a small sphere of it in water absorbs with its most prominent peak at 3.10 eV, where its cross-section for each volume is 33 μm² per μm³ and ε is 0.11 + 8.3i. By 5 eV that cross-section has risen further, to 41. The sphere's plasmon needs ε₁ near −3.5 and a small ε₂."]}, "run_times": {"this_property": ["r²SCAN single point with independent-particle optics (4 atoms, 1,024 k-points, 25 empty bands, k·p interpolation between the k-points): 72 s on 4 vCPUs (AMD EPYC)."]}}